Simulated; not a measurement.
{"formula": "Ba3Ga4Si2", "space_group": "C2/m", "property": "electron–phonon coupling and superconductivity", "method": {"name": "Harmonic phonons and their coupling to the electrons by linear response in r²SCAN, without spin–orbit coupling, and then the isotropic Eliashberg equations, with an assumed μ* of 0.13, the conventional value (arXiv:cond-mat/9604124), which we take at the phonons' root mean square energy", "program": "dft", "known_error": "In our tests on 39 superconductors it gave 0.3 to 5.5 times the measured transition temperature, and typically 1.3 times, on 20 its λ was typically 1.5 times the value inferred from experiment, and a few metals that hardly superconduct, or don't, got transitions of up to 12 K."}, "notes": ["The mesh of phonons stands for a supercell 13 Å wide. The electrons' smearing of 0.4 eV, with which the phonons were calculated, can hide a weak charge-density wave. For the sums over the Fermi surface, the phonons and their coupling were interpolated onto a much denser mesh.", "Our own script gets the gap at 0 K, which is Δ and not 2Δ, from the isotropic transition by Mitrović's fit, the coherence length from that gap, and the penetration depth from λ and the plasma energy, as means over directions for a crystal without defects."], "caution": "Some of these results are doubtful; see the notes after them.", "values": {"electron_phonon_coupling_lambda": 0.67, "lambda_by_the_element_that_moves": {"Ba": 0.3, "Ga": 0.28, "Si": 0.09}, "three_lowest_branches_share_of_lambda_percent": 28, "most_strongly_coupled_share_of_the_zone_that_gives_half_of_lambda_percent": 44, "superconducting_temperature_K": 2.6, "superconducting_temperature_at_other_mu_star_K": {"0.10": 3.6, "0.16": 1.8}, "superconducting_temperature_anisotropic_K": 2.8, "superconducting_temperature_by_mcmillans_formula_K": 2.8, "superconducting_temperature_by_allen_and_dynes_formula_K": 2.9, "superconducting_gap_meV": 0.4, "gap_spread_percent": 31, "london_penetration_depth_nm": 100, "coherence_length_nm": 110, "sommerfeld_coefficient_with_phonon_enhancement_mJ_per_K2_per_mol_of_formula_units": 16, "states_of_both_spins_at_fermi_level_per_eV_per_atom": 0.46, "plasma_energy_eV": 2.4, "root_mean_square_fermi_speed_1e6_m_per_s": 0.37, "coupling_weighted_logarithmic_mean_phonon_energy_meV": 11, "coupling_weighted_root_mean_square_phonon_energy_meV": 14, "lambda_times_mean_square_phonon_energy_meV2": 130, "phonon_energy_below_which_half_of_lambda_lies_meV": 9.2, "highest_phonon_energy_meV": 40}, "structure": {"cell": {"a": 12.694, "b": 4.308, "c": 9.047, "beta": 91.33}, "sites": [["Ba", "2a", 0, 0, 0], ["Ba", "4i", 0.3305, 0, 0.3343], ["Ga", "4i", 0.0534, 0, 0.3869], ["Ga", "4i", 0.2748, 0, 0.9434], ["Si", "4i", 0.388, 0, 0.7232]], "relaxed_in": "r²SCAN", "starting_structure": "a calculated one from the Alexandria database"}, "ground_state": {"method": "r²SCAN", "program": "dft", "energy_above_hull_meV_per_atom": 1, "magnetic_order": "none"}, "notes_on_the_results": {"notes": ["The density of states is averaged over much less than 0.1 eV, and a mean over that range differs from it.", "The anisotropic transition temperature is from equations that let the gap vary over the Fermi surface, and follow the density of states away from the Fermi level. At a quarter of that temperature, the middle 90% of the states at the Fermi level have gaps of 0.38 to 0.51 meV, a spread of 31% of their mean.", "With an eighth of the points on the mesh for the Fermi surface, λ comes out within 1%, and the transition within 0.1 K. The full mesh's density of states is within 3% of the converged one. The phonons' own mesh wasn't refined. The phonons were calculated directly at none of the wavevectors that would double the primitive cell, so an instability there could be missed."]}, "run_times": {"this_property": ["r²SCAN single point (9 atoms, 48 k-points): 16 s on 4 vCPUs (Intel Xeon).", "r²SCAN single point (9 atoms, 384 k-points): 8 s on 16 vCPUs (Intel Xeon).", "r²SCAN relaxation (9 atoms, 144 k-points, 2 steps): 9 s on 16 vCPUs (Intel Xeon).", "r²SCAN DFPT electron–phonon coupling with its ground state, Boltzmann resistivity and Eliashberg equations (9 atoms, 243 k-points, 9-point q-mesh, 4,608-point fine k- and q-mesh): 2.4 h on 60 vCPUs (Intel Xeon).", "Together these used 142 vCPU-hours."]}}